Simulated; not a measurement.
{"formula": "V2NiAu", "space_group": "P4/mmm", "property": "electric field gradients and quadrupole couplings", "method": {"name": "r²SCAN", "program": "our DFT code", "known_error": "These runs use our DFT code's usual PAW data, as the ground state did."}, "notes": ["The gradients are for atoms at rest. Vzz is the tensor's principal value of largest size. A coupling is the size of eQVzz/h, for the isotope's tabulated quadrupole moment Q (Stone, IAEA, INDC(NDS)-0833, 2021).", "Spin–orbit coupling is left out, which can move the gradients at and beside Au. In our tests it moved some heavy elements' by next to nothing, and Bi's in Bi₂Se₃ by over half.", "The gradients are those of the magnetic state, whose order, uneven filling of the orbitals or slight distortion can give a site a gradient or an asymmetry that the structure's symmetry forbids. Where it makes a site's atoms differ, the largest is given. An NQR line leaves out the hyperfine field of that order, which would split it.", "The remaining notes are on the crystal's structure and ground state.", "r²SCAN can give a metal moments that are too large, or that the real one lacks, and can choose the wrong order."], "caution": "Some of these results are doubtful; see the notes after them.", "structure": {"cell": {"a": 3.686, "c": 4.016}, "sites": [["V", "2e", 0, 0.5, 0.5], ["Ni", "1a", 0, 0, 0], ["Au", "1c", 0.5, 0.5, 0]], "relaxed_in": "r²SCAN", "starting_structure": "a calculated one from the Alexandria database"}, "values": {"sites": {"V": {"Vzz_1e21_V_per_m2": 1.01, "asymmetry": 0.96, "isotope": "51V", "quadrupole_coupling_size_MHz": 1.27, "highest_NQR_line_MHz": 0.245}, "Ni": {"Vzz_1e21_V_per_m2": -1.04, "asymmetry": 0.0, "isotope": "61Ni", "quadrupole_coupling_size_MHz": 4.08, "highest_NQR_line_MHz": 2.04}, "Au": {"Vzz_1e21_V_per_m2": -11.4, "asymmetry": 0.0, "Vzz_axis": "along c", "isotope": "197Au", "quadrupole_coupling_size_MHz": 151, "highest_NQR_line_MHz": 75.4}}}, "ground_state": {"method": "r²SCAN", "program": "our DFT code", "energy_above_hull_meV_per_atom": 75, "magnetic_order": "antiferromagnetic"}, "notes_on_the_results": {"notes": ["By Löwdin's projections in our DFT code, Au's d orbitals hold 9.51 electrons, and dxy + dx²−y² − (dxz + dyz)/2 − dz² is +0.03, with z along the axis of Vzz. These counts move charge from anions to cations, so they compare only between sites with like neighbours, and to about 0.03 electron. A positive imbalance makes Vzz more positive, but uneven p orbitals, which aren't counted, often outweigh it.", "The gradient at Au is less sure than the known error says. Those of linear gold(I) were 11 to 38% too small, and those of square-planar gold(III) up to 1.9 mm/s off, most of all where the measured one is near zero.", "The gradient at Ni is less sure than the known error says. In our repeats of gradients over 0.3 × 10²¹ V/m² that passed our other checks, our DFT code's and VASP's sizes differed by over a quarter at 17 of 48 sites of Ni, against 4% of the sites of most other elements.", "At V and Ni, a coarser mesh of k-points may change the gradient by up to a quarter, or by 0.04 × 10²¹ V/m² where it is small.", "Where the asymmetry is near 1, Vzz's sign and axis say little."]}, "run_times": {"this_property": ["Our DFT code, r²SCAN single point with electric field gradients (4 atoms, 17,640 k-points, spin-polarised): 3.3 min on 16 vCPUs (Intel Xeon).", "Our DFT code, r²SCAN single point with electric field gradients on a coarser k-mesh as a check (4 atoms, 6,776 k-points, spin-polarised): 57 s on 16 vCPUs (Intel Xeon).", "Our DFT code, r²SCAN single point (4 atoms, 3,718 k-points, spin-polarised): 42 s on 16 vCPUs (AMD EPYC).", "Together these used 79 vCPU-minutes."]}}